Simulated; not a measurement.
{"formula": "CaIn2Te4", "space_group": "Cccm", "property": "large polarons", "method": {"name": "r²SCAN+rVV10, by Fröhlich's model and Feynman's solution of it, from the band masses, the Born charges and the vibrations at Γ, with the response to a field in r²SCAN", "program": "dft", "known_error": "In our tests on six simple semiconductors and halides, the electrons' coupling lay within 20% of the value that follows from measurements in five (listed by Devreese, arXiv:cond-mat/0004497) and was half of it in CuCl (whose measured phonon we took from memory), and holes, edges of d or f bands and compounds of Pb, Bi or Po weren't tested."}, "notes": ["Spin–orbit coupling is left out. Where an edge is made of the levels of In or Te, other than s levels, it can change that carrier's mass severalfold, and the other values change with the mass.", "Masses are in electron masses, at the polar phonons' energy from each band edge, and α is the Fröhlich coupling. The model leaves out short-range forces, which can trap a carrier whatever its α.", "Here k is in the reciprocal vectors of the cell that is given.", "The remaining notes are on the crystal's structure and ground state.", "Without spin–orbit coupling, a narrow gap in r²SCAN+rVV10 of a compound of Sb, Te, Hg or Tl can be too wide as well as too narrow."], "caution": "Some of these results are doubtful; see the notes after them.", "values": {"electron_frohlich_coupling": null, "electron_polaron_binding_meV": null, "electron_polaron_mass_m_e": null, "hole_frohlich_coupling": 0.93, "hole_polaron_binding_meV": 18, "hole_polaron_mass_m_e": 0.53, "mean_longitudinal_polar_phonon_meV": 19}, "structure": {"cell": {"a": 7.168, "b": 11.482, "c": 11.538}, "sites": [["Ca", "4a", 0, 0, 0.25], ["In", "8l", 0.0032, 0.2699, 0], ["Te", "8k", 0.25, 0.25, 0.1885], ["Te", "8l", 0.2207, 0.9365, 0]], "relaxed_in": "r²SCAN+rVV10", "starting_structure": "a calculated one from the Alexandria database"}, "ground_state": {"method": "r²SCAN+rVV10", "program": "dft", "energy_above_hull_meV_per_atom": 33, "magnetic_order": "none"}, "notes_on_the_results": {"notes": ["ε∞ is 9.00 and ε₀ is 16.3, and 1/ε∞ − 1/ε₀, as a mean over directions, is 0.0503. The longitudinal polar modes that screen most lie between 13 and 23 meV.", "Electrons, at the zone-boundary point k = (0, 1, 0): the conductivity mass is 0.29, and α uses ⟨√m⟩² = 0.29. Summed over the polar modes, α is 0.74, and with a mean phonon of 19 meV the length √(ħ/2mω) is 26.5 Å. The polaron is bound by 14.1 meV, and its mass is 0.33. None of these numbers for the electrons counts as a value, since in r²SCAN+rVV10 another valley at a point near k = (0.53, 0.01, 0), or a flat stretch of the band, lies within 0.05 eV of their edge, and the model leaves that out.", "Holes, at a point near k = (0, 0, 0.39): the conductivity mass is 0.44, and α uses ⟨√m⟩² = 0.47. Summed over the polar modes, α is 0.93, and with a mean phonon of 19 meV the length √(ħ/2mω) is 20.8 Å. The polaron is bound by 17.6 meV, and its mass is 0.53. With the band's anisotropy, the coupling is taken to add to the polaron's mass as α = 1.03 would in a round band.", "With so narrow a calculated gap, ε∞ and a light band's mass can be far off, and the polarons' values with them.", "The remaining notes are on the crystal's structure and ground state.", "Learned potentials relaxed some other structures of this formula and put them higher, and DFT didn't calculate them, so one may still be lower."]}, "run_times": {"this_property": ["r²SCAN+rVV10 finite-difference Γ-point phonons with their ground state (14 atoms, 48 k-points): 1.8 min on 16 vCPUs (AMD EPYC).", "r²SCAN DFPT permittivity and Born charges with their ground state (14 atoms, 48 k-points, further k-points of its own for the field's response): 88 s on 16 vCPUs (AMD EPYC).", "r²SCAN+rVV10 single point with band energies, 2 runs (14 atoms, 24 k-points): 15 s (bands at 56 k-points) and 22 s (bands at 106 k-points) on 16 vCPUs (AMD EPYC).", "r²SCAN+rVV10 single point with band energies, 4 runs (14 atoms, 24 k-points): from 6 s (bands at 1 k-point) to 14 s (bands at 17 k-points) on 4 vCPUs (AMD EPYC), summing to 42 s.", "Together these used 65 vCPU-minutes."]}}